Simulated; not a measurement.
{"formula": "ZnSc6Se5", "space_group": "C2/m", "property": "optical response and colour of a metal", "method": {"name": "r²SCAN", "program": "dft", "known_error": "In our tests on 21 metals, its reflectance near 633 nm missed the measured one by 4 percentage points in the median, but by 19 to 28 in copper, TiN and AuAl₂, and in an earlier test by 38 in VN."}, "notes": ["The spectrum is that of independent particles, without local fields or spin–orbit coupling. The free electrons' damping isn't calculated, but taken as 0.1 eV. The transitions between bands are smeared by 0.1 eV, and their lifetimes, which would smooth peaks and dips, are left out.", "A reflectance is a flat surface's at normal incidence, and the colour is that of its mirror reflection in daylight. They and ε are means over polarisations. The film is free-standing and has that mean ε, and the sunlight is AM1.5G. The sphere is far smaller than the wavelength, and a value for a range is a mean over photon energy.", "The lowest plasmon is taken as the first energy at which ε₁ rises through zero with an ε₂ under 2, or under 5 if that zero is sharp. The strongest peak of energy loss can lie far higher. Over 8 eV ε₁ often grazes zero, so the plasmon can be many eV wide, and another zero could have counted. Its energy hasn't been tested against measurement."], "values": {"unscreened_plasma_energy_of_free_electrons_eV": 3.4, "least_unscreened_plasma_energy_over_polarisations_eV": 3.29, "polarisation_of_plasmon_and_onset": "none, as they are those of the mean ε", "lowest_plasmon_eV": 17.9, "interband_onset_eV": null, "reflectance_percent": {"450 nm": 29, "550 nm": 38, "633 nm": 46, "650 nm": 47}, "permittivity_at_633_nm": {"ε1": -1.7, "ε2": 9.8}, "interband_ε2": {"0.5 eV": 21, "0.75 eV": 15, "1 eV": 20, "1.25 eV": 17, "1.5 eV": 14, "2 eV": 9.1, "3 eV": 5.7, "5 eV": 8.1}, "plasmonic_quality_−ε1/ε2_at_633_nm": 0.17, "colour_CIELAB": {"L*": 68, "a*": 4, "b*": 11, "C*": 12}, "sunlight_absorbed_by_an_opaque_piece_percent": 54, "daylight_through_a_10_nm_film_percent": 49, "width_of_hyperbolic_range_eV": 0.0, "absorption_of_a_small_sphere_in_water_um2_per_um3": {"400 to 700 nm": 27, "700 to 1350 nm": 9.0}, "mean_interband_ε2_from_800_to_2500_nm": 17}, "structure": {"cell": {"a": 6.699, "b": 11.595, "c": 6.707, "beta": 109.48}, "sites": [["Zn", "2a", 0, 0, 0], ["Sc", "4i", 0.2396, 0, 0.7582], ["Sc", "8j", 0.2403, 0.1603, 0.2411], ["Se", "2d", 0, 0.5, 0.5], ["Se", "4g", 0, 0.3341, 0], ["Se", "4h", 0, 0.1708, 0.5]], "relaxed_in": "r²SCAN", "starting_structure": "a calculated one from the Alexandria database"}, "ground_state": {"method": "r²SCAN", "program": "dft", "energy_above_hull_meV_per_atom": 12, "magnetic_order": "none"}, "notes_on_the_results": {"notes": ["The free electrons' plasma energy is 3.40 eV (3.5 at 12° from a, 3.4 along b and 3.3 at 32° from c). The mean ε₁ first rises through zero at 0.83 eV, but with an ε₂ of 19 that is too damped to count as a plasmon. The lowest zero that is sharp, or has little loss, is the plasmon at 17.90 eV.", "Up to 8 eV, the mean ε₂ of the transitions between bands has local peaks of 20 at 1.0 eV and 8.2 at 5.9 eV. It is already over 1 at 0.3 eV, the lowest energy that is looked at, so no onset is given. A clear window, in which it stays under 1 just above the plasmon, is looked for only where the plasmon lies under 5 eV.", "Between 0.5 and 5 eV, a small sphere of it in water absorbs with its most prominent peak at 3.13 eV, where its cross-section for each volume is 39 μm² per μm³ and ε is 0.40 + 4.6i for the polarisation that absorbs most. The sphere's plasmon needs ε₁ near −3.5 and a small ε₂.", "From 0.78 eV to 1.54 eV, ε₁ is negative for one polarisation and positive for another, and that is the widest of several such stretches. But to count as hyperbolic it has to be larger in size than ε₂ in both, and no such range is 0.05 eV wide. Within that stretch it comes nearest at 0.82 eV, where ε is −2.7 + 18i at 41° from c and 2.4 + 18i at 22° from a."]}, "run_times": {"this_property": ["r²SCAN single point with independent-particle optics (12 atoms, 256 k-points, 128-point k-mesh for the optics, 182 bands, k·p interpolation between the k-points): 64 s on 16 vCPUs (AMD EPYC)."]}}